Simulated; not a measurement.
{"subject": "Diffusion of Si along the coincidence interface of Mo(110) with Ru(0001)", "series": ["Solutes and the host's own atoms diffusing along the coincidence interface of Mo(110) with Ru(0001), in which the moving element changes", "Diffusion of Si along interfaces of Mo (bcc), in which the liner or cap changes"], "method": "Plane-wave PAW r²SCAN, at a cutoff of 450 eV, with no spin–orbit coupling, zero-point energy, tunnelling or entropy. The periodic cell has 154 sites and one defect, 9.5 Å from its images. Its size is fixed, as are the atoms at its second interface, 13.3 Å away through the Mo and 8.7 Å on the other side. The perfect crystal's cell has 128 sites, and meshes that are about as dense. A learned potential proposed the defect's forms and the hops between them, some of several atoms at once, from 4.5 Å into the Mo, where heights are negative, to 1.0 Å beyond the interface. The guest wasn't tried on the sites of the Ru or inside that, where it may lie lower. An optimiser of ours then relaxed on r²SCAN's forces the forms that might be lowest, and the forms and saddles of the lowest routes, aiming at 0.03 eV/Å, on 4 k-points and with a Gaussian smearing of 0.25 eV. Those runs had no spin. It passed by those of the host's hops that the potential, corrected by the case's DFT results, put about 0.3 eV or more under their route's top. Hops in which atoms pass from site to site in a ring round the cell were left out. Each relaxed hop was traced from end to end, in steps that move no atom by more than about 1 Å, so a short one may have no points but its ends and its top. No frequencies were calculated. Each energy is a single point on 24 k-points, with a search for lower electronic states, extrapolated from a smearing of 0.15 eV. There the program solves a few k-points and interpolates to the rest, and the search's trials take a coarser mesh. The other methods are such single points on r²SCAN's deciding structures, on 24 k-points, scaled to their own volume of Mo: PBEsol (360 eV, lengths × 0.9932) and RPBE (360 eV, lengths × 1.008). Lengths, charges and moments are r²SCAN's. A route is a chain of hops that carries Si on without end, at least partly along the named direction, and its migration barrier is its highest point over that defect's lowest form. A guest and its vacancy or extra atom travel together, within about half the cell's width, so routes on which they part are left out. Each activation energy counts from the lowest state in its own cell, so where the interface binds the mover it can have a higher one than the crystal and still carry more. An activation energy adds the cost of forming that defect from the lowest state of Si in the same cell, with the host's atoms taken from or given to the perfect crystal.", "known_errors": "In random cases without a gap, a second search, twice as hard and on another potential, changed the easiest direction's value by 0.03 eV on average (2% of the mean value), and by over 0.1 eV in 4 of 32, and the other direction's by 0.02 eV on average (1% of the mean value), and by over 0.1 eV in 3 of 32. In tests, mostly of metals' grain boundaries, a new search in a cell of about twice the area changed the easiest direction's value by 0.15 eV on average (8% of the mean value), and by over 0.1 eV in 7 of 12, and the other direction's by 0.13 eV on average (6% of the mean value), and by over 0.1 eV in 3 of 11. One ordered boundary or interface at 0 K isn't a real one, which is more disordered and has many routes.", "lab_check": "This sort missed its lab check, of activation energies along wires' interfaces. Differences between liners or caps were off by 0.39 eV, or 128% of their measured size. Real liners and caps are often amorphous, and ours are crystals.", "clean_interface": {"method": "r²SCAN", "surface_cells_of_wire_and_partner": [15, 16], "angle_between_their_shortest_lattice_vectors_deg": 24.7, "wire_strain_percent": 0, "partner_principal_strains_percent": [3.0, 0.9], "wire_thickness_A": 13.3, "partner_thickness_A": 8.6, "wire_atoms_in_a_full_layer": 15, "wire_atoms_added_at_the_interface": 0, "wires_outer_layers": [{"atoms": 15, "spacing_from_the_partners_first_layer_A": 2.27}], "pairs_across_the_interface": {"Mo-Ru": {"shortest_A": 2.43, "within_3.6_A": {"pairs_per_nm2": 51.3, "mean_A": 2.94}}}, "work_of_separation_J_m2": 4.95, "work_of_parting_one_layer_within_the_wire_J_m2": 5.99, "found_by": "learned potentials' searches over translations and the number of the wire's atoms, with the lowest forms relaxed in r²SCAN. The orientation and termination were chosen, and the interface was kept sharp."}, "doubts": ["Some of these results are doubtful; see the notes after them."], "in_the_perfect_crystal": [{"defect": "Si on a site", "searched": {"PET-MAD": {"starts": 5, "forms": 1}, "r²SCAN": {"forms": 1}}, "forms": [{"form": "A", "Si": {"neighbours_A": {"Mo": [2.73, 2.74, 2.74, 2.74, 2.74, 2.74, 2.74, 2.74, 3.11, 3.11, 3.11, 3.11, 3.11, 3.11]}, "next_atom_beyond_those_A": 4.46, "Voronoi_volume_A3": 15.6, "from_the_nearest_Mo_site_A": 0.0, "Bader_charge_e": -0.56}, "over_the_lowest_form_eV": {"r²SCAN": 0.0}}], "lowest_form_over_the_lowest_state_of_Si_here_eV": {"r²SCAN": 0.0, "PBEsol": 0.0, "RPBE": 0.0}}, {"defect": "Si in place of Mo, with one Mo vacancy", "searched": {"PET-MAD": {"starts": 25, "forms": 6, "paths": 15}, "r²SCAN": {"forms": 2, "paths": 2}}, "forms": [{"form": "A", "Si": {"neighbours_A": {"Mo": [2.7, 2.7, 2.7, 2.76, 2.76, 2.76, 2.83, 3.02, 3.02, 3.02, 3.18, 3.18, 3.18]}, "next_atom_beyond_those_A": 4.35, "Voronoi_volume_A3": 17.2, "from_the_nearest_Mo_site_A": 0.11, "Bader_charge_e": -0.55}, "emptiest_Mo_site_before_it_was_emptied": {"neighbours_A": {"Mo": [2.73, 2.73, 2.73, 2.73, 2.73, 2.73, 2.73, 2.73, 3.15, 3.15, 3.15, 3.15, 3.15, 3.15]}, "next_atom_beyond_those_A": 4.46, "Voronoi_volume_A3": 15.6}, "nearest_atom_to_that_site_now_A": 2.62, "Si_to_that_A": 2.62, "over_the_lowest_form_eV": {"r²SCAN": 0.0}}, {"form": "B", "Si": {"neighbours_A": {"Mo": [2.72, 2.72, 2.72, 2.72, 2.74, 2.74, 2.74, 2.74, 3.1, 3.1, 3.1, 3.1, 3.13]}, "next_atom_beyond_those_A": 4.42, "Voronoi_volume_A3": 15.8, "from_the_nearest_Mo_site_A": 0.01, "Bader_charge_e": -0.62}, "emptiest_Mo_site_before_it_was_emptied": {"neighbours_A": {"Mo": [2.73, 2.73, 2.73, 2.73, 2.73, 2.73, 2.73, 2.73, 3.15, 3.15, 3.15, 3.15, 3.15, 3.15]}, "next_atom_beyond_those_A": 4.46, "Voronoi_volume_A3": 15.6}, "nearest_atom_to_that_site_now_A": 2.71, "Si_to_that_A": 3.14, "over_the_lowest_form_eV": {"r²SCAN": 0.19}}], "lowest_form_over_the_lowest_state_of_Si_here_eV": {"r²SCAN": 2.87, "PBEsol": 2.83, "RPBE": 2.6}, "main_hops": [{"hop": 1, "between_forms": ["A", "A"], "atoms_that_move_A": [["Si", 2.51]], "Si_at_the_top": {"neighbours_A": {"Mo": [2.61, 2.61, 2.61, 2.61, 2.61, 2.61]}, "next_atom_beyond_those_A": 3.41, "Voronoi_volume_A3": 18.9, "Bader_charge_e": -0.37}, "top_over_its_two_ends_eV": {"r²SCAN": [0.58, 0.58]}, "top_over_the_lowest_form_eV": {"r²SCAN": 0.58}}, {"hop": 2, "between_forms": ["A", "B"], "atoms_that_move_A": [["Mo", 2.66]], "Mo_at_the_top": {"neighbours_A": {"Mo": [2.62, 2.62, 2.69, 2.72, 2.72], "Si": [2.66]}, "next_atom_beyond_those_A": 3.2, "Voronoi_volume_A3": 19.2, "Bader_charge_e": 0.17}, "top_over_its_two_ends_eV": {"r²SCAN": [1.37, 1.17]}, "top_over_the_lowest_form_eV": {"r²SCAN": 1.37}}], "lowest_route_in_any_direction": {"hops_in_a_repeat": 5, "repeat_A": 2.74, "highest_hop": 2, "migration_barrier_eV": {"r²SCAN": 1.37, "PBEsol": 1.24, "RPBE": 1.19}}}, {"defect": "Si as an interstitial, or on a site beside an interstitial Mo atom", "not_calculated": "The learned potential put this defect's forms, and any routes that it found, over 1 eV above another's."}], "at_the_interface": [{"defect": "Si on a site", "searched": {"PET-MAD": {"starts": 34, "forms": 18}, "r²SCAN": {"forms": 2}}, "forms": [{"form": "A", "Si": {"height_A": -1.38, "neighbours_A": {"Ru": [2.42], "Mo": [2.56, 2.57, 2.69, 2.71, 2.74, 2.74, 2.94, 2.95, 3.08, 3.14]}, "next_atom_beyond_those_A": 3.54, "Voronoi_volume_A3": 15.0, "from_the_nearest_Mo_site_A": 0.29, "Bader_charge_e": -0.37}, "over_the_lowest_form_eV": {"r²SCAN": 0.0}}, {"form": "B", "Si": {"height_A": -1.37, "neighbours_A": {"Ru": [2.39], "Mo": [2.55, 2.59, 2.72, 2.72, 2.73, 2.73, 2.95, 2.95, 3.05]}, "next_atom_beyond_those_A": 3.18, "Voronoi_volume_A3": 15.0, "from_the_nearest_Mo_site_A": 0.27, "Bader_charge_e": -0.32}, "over_the_lowest_form_eV": {"r²SCAN": 0.05}}], "lowest_form_over_the_lowest_state_of_Si_here_eV": {"r²SCAN": 0.0, "PBEsol": 0.0, "RPBE": 0.0}}, {"defect": "Si in place of Mo, with one Mo vacancy", "searched": {"PET-MAD": {"starts": 292, "forms": 272, "paths": 328}, "r²SCAN": {"forms": 28, "paths": 16, "further_tops_looked_at": 8}}, "forms": [{"form": "A", "Si": {"height_A": -1.33, "neighbours_A": {"Ru": [2.41], "Mo": [2.57, 2.58, 2.7, 2.72, 2.73, 2.76, 2.93, 2.98, 3.1]}, "next_atom_beyond_those_A": 3.23, "Voronoi_volume_A3": 15.2, "from_the_nearest_Mo_site_A": 0.24, "Bader_charge_e": -0.33}, "emptiest_Mo_site_before_it_was_emptied": {"height_A": -1.14, "neighbours_A": {"Ru": [2.43], "Mo": [2.65, 2.69, 2.75, 2.75, 2.76, 2.82, 3.04, 3.1]}, "next_atom_beyond_those_A": 3.19, "Voronoi_volume_A3": 15.9}, "nearest_atom_to_that_site_now_A": 2.27, "Si_to_that_A": 5.05, "over_the_lowest_form_eV": {"r²SCAN": 0.0}}, {"form": "B", "Si": {"height_A": -1.2, "neighbours_A": {"Ru": [2.42, 2.89], "Mo": [2.6, 2.68, 2.72, 2.74, 2.85, 3.0, 3.01, 3.08]}, "next_atom_beyond_those_A": 3.27, "Voronoi_volume_A3": 16.9, "from_the_nearest_Mo_site_A": 0.17, "Bader_charge_e": -0.24}, "emptiest_Mo_site_before_it_was_emptied": {"height_A": -1.14, "neighbours_A": {"Ru": [2.43], "Mo": [2.65, 2.69, 2.75, 2.75, 2.76, 2.82, 3.04, 3.1]}, "next_atom_beyond_those_A": 3.19, "Voronoi_volume_A3": 15.9}, "nearest_atom_to_that_site_now_A": 2.29, "Si_to_that_A": 2.64, "over_the_lowest_form_eV": {"r²SCAN": 0.06}}, {"form": "C", "Si": {"height_A": -1.09, "neighbours_A": {"Ru": [2.55, 2.56, 3.01], "Mo": [2.7, 2.71, 2.73, 2.73, 2.86, 3.05, 3.06, 3.14, 3.16]}, "next_atom_beyond_those_A": 3.49, "Voronoi_volume_A3": 16.7, "from_the_nearest_Mo_site_A": 0.15, "Bader_charge_e": -0.24}, "emptiest_Mo_site_before_it_was_emptied": {"height_A": -1.14, "neighbours_A": {"Ru": [2.43], "Mo": [2.65, 2.69, 2.75, 2.75, 2.76, 2.82, 3.04, 3.1]}, "next_atom_beyond_those_A": 3.19, "Voronoi_volume_A3": 15.9}, "nearest_atom_to_that_site_now_A": 2.29, "Si_to_that_A": 2.64, "over_the_lowest_form_eV": {"r²SCAN": 0.22}}, {"form": "D", "Si": {"height_A": -1.38, "neighbours_A": {"Ru": [2.4], "Mo": [2.54, 2.57, 2.69, 2.7, 2.74, 2.78, 2.92, 2.96, 3.07, 3.14]}, "next_atom_beyond_those_A": 3.5, "Voronoi_volume_A3": 14.9, "from_the_nearest_Mo_site_A": 0.3, "Bader_charge_e": -0.34}, "emptiest_Mo_site_before_it_was_emptied": {"height_A": -1.12, "neighbours_A": {"Ru": [2.46, 2.98, 3.12], "Mo": [2.67, 2.7, 2.75, 2.75, 2.75, 2.77, 3.08, 3.14, 3.19]}, "next_atom_beyond_those_A": 3.23, "Voronoi_volume_A3": 15.7}, "nearest_atom_to_that_site_now_A": 2.29, "Si_to_that_A": 5.63, "over_the_lowest_form_eV": {"r²SCAN": 0.46}}], "lowest_form_over_the_lowest_state_of_Si_here_eV": {"r²SCAN": 2.04, "PBEsol": 2.04, "RPBE": 1.81}, "main_hops": [{"hop": 1, "between_forms": ["one that isn't listed", "one that isn't listed"], "atoms_that_move_A": [["Mo", 2.3]], "Mo_at_the_top": {"height_A": -1.02, "neighbours_A": {"Ru": [2.46, 2.65, 2.78], "Si": [2.65], "Mo": [2.69, 2.7, 2.75]}, "next_atom_beyond_those_A": 3.24, "Voronoi_volume_A3": 18.0, "Bader_charge_e": 0.44}, "top_over_the_lowest_form_eV": {"r²SCAN": 1.48}}, {"hop": 2, "between_forms": ["D", "C"], "atoms_that_move_A": [["Mo", 2.94], ["Si", 2.78]], "Si_at_the_top": {"height_A": -1.04, "neighbours_A": {"Ru": [2.51, 2.58, 2.7], "Mo": [2.6, 2.63, 2.63, 2.65, 2.77, 3.07, 3.27]}, "next_atom_beyond_those_A": 3.71, "Voronoi_volume_A3": 16.0, "Bader_charge_e": -0.22}, "top_over_its_two_ends_eV": {"r²SCAN": [1.13, 1.36]}, "top_over_the_lowest_form_eV": {"r²SCAN": 1.58}}], "lowest_route_along_[-111]": {"hops_in_a_repeat": 25, "repeat_A": {"[-111]": 6.37, "[1-12]": 10.29}, "highest_hop": 2, "migration_barrier_eV": {"r²SCAN": 1.58, "PBEsol": 1.49, "RPBE": 1.43}}, "lowest_route_along_[1-12]": {"hops_in_a_repeat": 25, "repeat_A": {"[-111]": 6.37, "[1-12]": 10.29}, "highest_hop": 2, "migration_barrier_eV": {"r²SCAN": 1.58, "PBEsol": 1.49, "RPBE": 1.43}}}, {"defect": "Si as an interstitial, or on a site beside an interstitial Mo atom", "searched": {"PET-MAD": {"starts": 304, "forms": 98, "paths": 179}, "r²SCAN": {"forms": 7, "paths": 4, "further_tops_looked_at": 4}}, "forms": [{"form": "A", "Si": {"height_A": 0.57, "neighbours_A": {"Ru": [2.2, 2.22, 2.27, 2.51], "Mo": [2.45, 2.47, 2.75]}, "next_atom_beyond_those_A": 2.94, "Voronoi_volume_A3": 12.2, "from_the_nearest_Mo_site_A": 2.29, "Bader_charge_e": 1.01}, "host_atoms_well_off_their_sites": 1, "over_the_lowest_form_eV": {"r²SCAN": 0.0}}, {"form": "B", "Si": {"height_A": 0.53, "neighbours_A": {"Ru": [2.22, 2.22, 2.25, 2.54], "Mo": [2.39, 2.55, 2.82, 2.83]}, "next_atom_beyond_those_A": 3.2, "Voronoi_volume_A3": 12.4, "from_the_nearest_Mo_site_A": 1.94, "Bader_charge_e": 1.06}, "over_the_lowest_form_eV": {"r²SCAN": 0.01}}, {"form": "C", "Si": {"height_A": 0.58, "neighbours_A": {"Ru": [2.14, 2.26, 2.26, 2.65, 2.75], "Mo": [2.38, 2.62, 2.64]}, "next_atom_beyond_those_A": 3.08, "Voronoi_volume_A3": 12.2, "from_the_nearest_Mo_site_A": 1.98, "Bader_charge_e": 0.94}, "host_atoms_well_off_their_sites": 1, "over_the_lowest_form_eV": {"r²SCAN": 1.47}}], "lowest_form_over_the_lowest_state_of_Si_here_eV": {"r²SCAN": 2.13, "PBEsol": 2.51, "RPBE": 2.25}, "main_hops": [{"hop": 1, "between_forms": ["one that isn't listed", "C"], "atoms_that_move_A": [["Si", 3.83], ["Mo", 1.06], ["Ru", 1.03]], "Si_at_the_top": {"height_A": 0.58, "neighbours_A": {"Ru": [2.14, 2.26, 2.26, 2.65, 2.75], "Mo": [2.38, 2.62, 2.64]}, "next_atom_beyond_those_A": 3.08, "Voronoi_volume_A3": 12.2, "Bader_charge_e": 0.94}, "top": "Its higher end, as no barrier was found between the two.", "top_over_the_lowest_form_eV": {"r²SCAN": 1.47}}, {"hop": 2, "between_forms": ["C", "A"], "atoms_that_move_A": [["Si", 3.18], ["Ru", 1.0], ["Ru", 0.89]], "Si_at_the_top": {"height_A": 1.55, "neighbours_A": {"Ru": [2.13, 2.21, 2.22]}, "next_atom_beyond_those_A": 2.48, "Voronoi_volume_A3": 12.3, "Bader_charge_e": 1.33}, "top_over_its_two_ends_eV": {"r²SCAN": [0.05, 1.52]}, "top_over_the_lowest_form_eV": {"r²SCAN": 1.52}}], "lowest_route_along_[-111]": {"hops_in_a_repeat": 4, "repeat_A": {"[-111]": 5.46, "[1-12]": 7.72}, "highest_hop": 2, "migration_barrier_eV": {"r²SCAN": 1.52, "PBEsol": 1.55, "RPBE": 1.38}}, "lowest_route_along_[1-12]": {"hops_in_a_repeat": 4, "repeat_A": {"[-111]": 5.46, "[1-12]": 7.72}, "highest_hop": 2, "migration_barrier_eV": {"r²SCAN": 1.52, "PBEsol": 1.55, "RPBE": 1.38}}}], "result": {"in the perfect crystal": {"carried_in_r²SCAN_by": "Si in place of Mo, with one Mo vacancy", "activation_energy_eV": {"r²SCAN": 4.24, "PBEsol": 4.07, "RPBE": 3.79}}, "along [-111]": {"carried_in_r²SCAN_by": "Si in place of Mo, with one Mo vacancy", "activation_energy_eV": {"r²SCAN": 3.62, "PBEsol": 3.53, "RPBE": 3.24}}, "along [1-12]": {"carried_in_r²SCAN_by": "Si in place of Mo, with one Mo vacancy", "activation_energy_eV": {"r²SCAN": 3.62, "PBEsol": 3.53, "RPBE": 3.24}}, "segregation_energy_eV_negative_if_bound": {"r²SCAN": -0.58, "PBEsol": -0.55, "RPBE": -0.58}, "easiest_top_over_the_lowest_state_in_the_perfect_crystal_eV": {"r²SCAN": 3.04, "PBEsol": 2.98, "RPBE": 2.65}, "easiest_direction_less_the_perfect_crystal_eV": {"r²SCAN": -0.62, "PBEsol": -0.55, "RPBE": -0.55}, "agreement": "The methods agree on the sign. In r²SCAN, PBEsol and RPBE the activation energy is lower along the interface. They span 0.07 eV, or 11% of the largest.", "with_the_segregation_energy_counted": {"about": "That difference plus the segregation energy is the change in the activation energy of the flux of Si, while it's dilute and in equilibrium with the perfect crystal. A strongly bound one soon fills its sites, and then gains less.", "easiest_direction_less_the_perfect_crystal_eV": {"r²SCAN": -1.2, "PBEsol": -1.1, "RPBE": -1.14}, "agreement": "The methods agree on the sign. In r²SCAN, PBEsol and RPBE that flux has a lower activation energy along the interface. They span 0.10 eV, or 8% of the largest."}, "log10_rates": {"about": "The common logarithm of (kT/h) exp(−E/kT), per second, with that activation energy as E. The prefactor is assumed, and entropies and correlation are left out, so it may be off by a few powers of ten.", "at_100_C": {"easiest direction": {"r²SCAN": -36.0, "PBEsol": -34.8, "RPBE": -30.9, "spread": 5.1}, "perfect crystal": {"r²SCAN": -44.4, "PBEsol": -42.1, "RPBE": -38.3, "spread": 6.1}}, "at_400_C": {"easiest direction": {"r²SCAN": -14.0, "PBEsol": -13.3, "RPBE": -11.1, "spread": 2.9}, "perfect crystal": {"r²SCAN": -18.6, "PBEsol": -17.3, "RPBE": -15.2, "spread": 3.4}}}}, "structures": {"of": "Si in place of Mo, with one Mo vacancy, at the interface, relaxed in r²SCAN", "cell_A": [[-5.4571, -7.7175, 0.0], [11.8238, -2.5725, 0.0], [-0.0549, -0.0776, 21.9907]], "interface_at_z_A": 11.0, "symbols": "Ru Ru Ru Ru Ru Ru Ru Ru Ru Ru Ru Ru Ru Ru Ru Ru Mo Mo Mo Mo Mo Mo Mo Mo Mo Mo Mo Mo Mo Mo Mo Ru Ru Ru Ru Ru Ru Ru Ru Ru Ru Ru Ru Ru Ru Ru Ru Ru Ru Ru Ru Ru Ru Ru Ru Ru Ru Ru Ru Ru Ru Ru Ru Ru Ru Ru Ru Ru Ru Ru Ru Ru Ru Ru Ru Ru Ru Ru Ru Mo Mo Mo Mo Mo Mo Mo Mo Mo Mo Mo Mo Mo Mo Mo Mo Mo Mo Mo Mo Mo Mo Mo Mo Mo Mo Mo Mo Mo Mo Mo Mo Mo Mo Mo Mo Mo Mo Mo Mo Mo Mo Mo Mo Mo Mo Mo Mo Mo Mo Mo Mo Mo Mo Mo Mo Mo Mo Mo Mo Mo Mo Mo Mo Mo Mo Mo Mo Mo Mo Mo Mo Mo Si", "lowest_form_A": [[-4.12, 8.64, 18.44], [-11.72, 2.64, 18.4], [0.66, 8.27, 18.49], [-7.13, 1.98, 18.39], [-9.25, 3.71, 18.49], [0.15, 2.76, 18.44], [-2.31, 1.55, 18.52], [-4.58, 3.24, 18.42], [-6.79, 4.8, 18.42], [2.68, 3.8, 18.52], [-1.99, 4.21, 18.43], [-4.28, 6.01, 18.56], [-6.74, 7.57, 18.43], [3.0, 6.54, 18.44], [0.48, 5.59, 18.4], [-1.85, 7.04, 18.44], [-9.6, 2.37, 20.7], [1.36, 2.37, 20.7], [-6.78, 2.48, 20.73], [-7.78, 4.97, 20.73], [3.18, 4.98, 20.74], [-4.1, 2.36, 20.73], [-5.05, 4.92, 20.72], [-5.85, 7.53, 20.72], [4.89, 7.47, 20.71], [-1.38, 2.41, 20.74], [-2.33, 5.04, 20.72], [-3.19, 7.56, 20.73], [0.4, 4.86, 20.71], [-0.48, 7.5, 20.7], [2.23, 7.55, 20.7], [-2.62, 8.33, 12.15], [-10.25, 2.43, 12.12], [2.21, 7.95, 12.09], [-5.55, 1.96, 12.15], [-7.66, 3.44, 12.15], [1.75, 2.5, 12.06], [-0.7, 1.4, 12.15], [-3.0, 2.93, 12.16], [-5.21, 4.67, 12.1], [-7.62, 6.14, 12.18], [-0.48, 4.14, 12.07], [-2.69, 5.66, 12.08], [-5.08, 7.37, 12.12], [-7.24, 8.93, 12.03], [2.0, 5.26, 12.14], [-0.19, 6.87, 12.1], [-4.16, 8.65, 14.24], [-0.01, -0.03, 14.21], [0.67, 8.2, 14.24], [-7.1, 2.0, 14.24], [-9.3, 3.68, 14.25], [0.19, 2.72, 14.22], [-2.3, 1.54, 14.28], [-4.56, 3.2, 14.24], [-6.81, 4.78, 14.24], [2.68, 3.81, 14.29], [-2.04, 4.26, 14.2], [-4.31, 5.95, 14.26], [-6.65, 7.51, 14.22], [2.97, 6.55, 14.22], [0.43, 5.42, 14.19], [-1.82, 6.99, 14.24], [-2.56, 8.43, 16.31], [-10.21, 2.39, 16.3], [2.25, 7.97, 16.31], [-5.5, 1.91, 16.33], [-7.73, 3.49, 16.33], [1.77, 2.52, 16.31], [-0.71, 1.43, 16.32], [-2.99, 3.0, 16.34], [-5.22, 4.67, 16.3], [-7.54, 6.22, 16.34], [-0.46, 4.18, 16.33], [-2.73, 5.71, 16.32], [-5.07, 7.36, 16.33], [4.55, 6.43, 16.33], [2.04, 5.28, 16.32], [-0.25, 6.92, 16.29], [-4.97, 8.92, 0.96], [0.48, 1.19, 0.96], [-2.23, 8.92, 0.96], [-8.61, 3.77, 0.95], [2.3, 3.76, 0.97], [-4.97, 1.19, 0.96], [-5.87, 3.77, 0.99], [-6.78, 6.34, 0.97], [4.12, 6.34, 0.97], [-2.24, 1.19, 0.97], [-3.15, 3.77, 0.97], [-4.06, 6.35, 0.98], [-0.43, 3.76, 0.97], [-1.32, 6.34, 0.96], [1.39, 6.33, 0.96], [-5.87, 7.65, 3.2], [5.03, 7.64, 3.19], [-3.14, 7.65, 3.2], [-9.51, 2.5, 3.2], [1.4, 2.5, 3.19], [-0.41, 7.64, 3.2], [-6.78, 2.5, 3.2], [-7.7, 5.08, 3.2], [3.22, 5.07, 3.2], [2.31, 7.64, 3.19], [-4.05, 2.49, 3.2], [-4.96, 5.07, 3.2], [-1.33, 2.5, 3.2], [-2.24, 5.08, 3.2], [0.49, 5.07, 3.2], [-6.77, 6.38, 5.43], [4.14, 6.37, 5.42], [-4.05, 6.38, 5.45], [-4.96, 8.95, 5.43], [0.5, 1.24, 5.42], [-1.33, 6.38, 5.43], [-2.23, 8.96, 5.44], [-8.6, 3.81, 5.44], [2.31, 3.8, 5.43], [1.4, 6.37, 5.44], [-4.95, 1.22, 5.45], [-5.87, 3.8, 5.44], [-2.23, 1.23, 5.44], [-3.14, 3.81, 5.44], [-0.42, 3.8, 5.43], [-7.68, 5.11, 7.67], [3.23, 5.09, 7.63], [-4.96, 5.11, 7.66], [-5.89, 7.7, 7.67], [5.06, 7.7, 7.64], [-2.21, 5.1, 7.68], [-3.14, 7.69, 7.66], [-9.5, 2.54, 7.67], [1.38, 2.57, 7.68], [0.48, 5.1, 7.69], [-0.41, 7.68, 7.66], [-6.77, 2.53, 7.64], [2.36, 7.66, 7.68], [-4.03, 2.54, 7.67], [-1.31, 2.55, 7.69], [-8.66, 3.85, 9.88], [-5.88, 3.79, 9.86], [-6.73, 6.46, 9.9], [-3.1, 3.89, 9.87], [-4.06, 6.39, 9.89], [-4.99, 8.97, 9.88], [0.49, 1.33, 9.87], [2.34, 3.86, 9.9], [-1.35, 6.42, 9.87], [-2.17, 9.06, 9.87], [1.4, 6.38, 9.86], [-4.91, 1.2, 9.87], [-2.2, 1.29, 9.9], [4.12, 6.4, 9.66]], "top_of_the_easiest_route_A": [[-4.12, 8.64, 18.44], [-11.72, 2.64, 18.4], [0.66, 8.27, 18.49], [-7.13, 1.98, 18.39], [-9.25, 3.71, 18.49], [0.15, 2.76, 18.44], [-2.31, 1.55, 18.52], [-4.58, 3.24, 18.42], [-6.79, 4.8, 18.42], [2.68, 3.8, 18.52], [-1.99, 4.21, 18.43], [-4.28, 6.01, 18.56], [-6.74, 7.57, 18.43], [3.0, 6.54, 18.44], [0.48, 5.59, 18.4], [-1.85, 7.04, 18.44], [-9.6, 2.37, 20.7], [1.36, 2.37, 20.7], [-6.78, 2.48, 20.73], [-7.78, 4.97, 20.73], [3.18, 4.98, 20.74], [-4.1, 2.36, 20.73], [-5.05, 4.92, 20.72], [-5.85, 7.53, 20.72], [4.89, 7.47, 20.71], [-1.38, 2.41, 20.74], [-2.33, 5.04, 20.72], [-3.19, 7.56, 20.73], [0.4, 4.86, 20.71], [-0.48, 7.5, 20.7], [2.23, 7.55, 20.7], [-2.7, 8.49, 12.19], [-10.32, 2.48, 12.11], [2.19, 8.11, 12.0], [-5.58, 2.02, 12.14], [-7.69, 3.54, 12.17], [1.73, 2.56, 12.03], [-0.79, 1.56, 12.01], [-3.16, 3.14, 12.22], [-5.32, 4.76, 12.11], [-7.64, 6.28, 12.16], [-0.63, 4.33, 12.19], [-2.74, 5.79, 12.15], [-5.16, 7.42, 12.09], [-7.33, 9.06, 11.96], [1.94, 5.29, 12.15], [-0.28, 7.01, 12.06], [-4.22, 8.7, 14.26], [-0.09, 0.04, 14.15], [0.65, 8.25, 14.23], [-7.14, 2.07, 14.25], [-9.36, 3.74, 14.24], [0.15, 2.76, 14.21], [-2.35, 1.62, 14.24], [-4.66, 3.27, 14.28], [-6.87, 4.86, 14.26], [2.64, 3.85, 14.28], [-2.13, 4.35, 14.3], [-4.37, 6.0, 14.28], [-6.7, 7.6, 14.21], [2.92, 6.62, 14.17], [0.4, 5.52, 14.24], [-1.87, 7.08, 14.25], [-2.59, 8.48, 16.31], [-10.25, 2.44, 16.29], [2.23, 8.02, 16.3], [-5.52, 1.94, 16.33], [-7.76, 3.53, 16.34], [1.74, 2.56, 16.31], [-0.74, 1.46, 16.31], [-3.02, 3.02, 16.35], [-5.26, 4.72, 16.32], [-7.58, 6.26, 16.34], [-0.47, 4.21, 16.33], [-2.77, 5.77, 16.35], [-5.1, 7.4, 16.33], [4.52, 6.48, 16.32], [2.03, 5.32, 16.32], [-0.27, 6.97, 16.29], [-4.94, 8.87, 0.96], [0.51, 1.14, 0.96], [-2.21, 8.88, 0.96], [-8.58, 3.72, 0.96], [2.33, 3.71, 0.96], [-4.94, 1.15, 0.96], [-5.85, 3.73, 0.99], [-6.75, 6.29, 0.98], [4.15, 6.29, 0.97], [-2.22, 1.14, 0.97], [-3.12, 3.72, 0.98], [-4.03, 6.3, 0.98], [-0.4, 3.72, 0.97], [-1.3, 6.3, 0.96], [1.42, 6.28, 0.96], [-5.82, 7.56, 3.2], [5.09, 7.55, 3.19], [-3.09, 7.56, 3.2], [-9.46, 2.41, 3.2], [1.45, 2.41, 3.19], [-0.37, 7.55, 3.2], [-6.73, 2.41, 3.2], [-7.65, 4.99, 3.2], [3.27, 4.99, 3.2], [2.36, 7.56, 3.19], [-4.01, 2.41, 3.19], [-4.91, 4.98, 3.2], [-1.27, 2.41, 3.2], [-2.18, 4.98, 3.21], [0.54, 4.98, 3.19], [-6.69, 6.24, 5.44], [4.22, 6.24, 5.42], [-3.97, 6.25, 5.46], [-4.88, 8.82, 5.44], [0.58, 1.09, 5.42], [-1.25, 6.24, 5.43], [-2.16, 8.82, 5.44], [-8.52, 3.67, 5.43], [2.4, 3.68, 5.43], [1.48, 6.25, 5.43], [-4.9, 1.1, 5.42], [-5.8, 3.67, 5.43], [-2.16, 1.1, 5.41], [-3.06, 3.67, 5.43], [-0.33, 3.67, 5.43], [-7.58, 4.96, 7.67], [3.35, 4.97, 7.66], [-4.84, 4.91, 7.69], [-5.77, 7.53, 7.69], [5.14, 7.51, 7.67], [-2.12, 4.88, 7.71], [-3.03, 7.49, 7.69], [-9.39, 2.36, 7.67], [1.53, 2.38, 7.64], [0.62, 4.94, 7.63], [-0.33, 7.5, 7.66], [-6.69, 2.37, 7.66], [2.44, 7.51, 7.64], [-3.97, 2.37, 7.62], [-1.21, 2.36, 7.62], [-8.55, 3.66, 9.87], [-5.74, 3.6, 9.88], [-6.59, 6.28, 9.88], [-0.09, 3.64, 9.88], [-3.96, 6.12, 9.92], [-4.8, 8.77, 9.9], [0.6, 1.04, 9.83], [2.55, 3.74, 9.87], [-1.25, 6.09, 9.89], [-2.03, 8.83, 9.89], [1.56, 6.24, 9.87], [-4.79, 1.02, 9.84], [-2.51, 2.73, 9.97], [3.62, 7.88, 9.96]]}, "notes_on_the_results": {"doubts": ["For Si as an interstitial, or on a site beside an interstitial Mo atom, at the interface: the host can rebuild around it into a structure that is 0.21 eV lower in r²SCAN, at the relaxations' settings. That was set aside, so its forms here are only metastable, and a route through rebuilt ones might have a lower top."]}, "run_times": ["search for forms and paths on the learned potential PET-MAD, 23 runs (127 to 155 atoms): 2 to 3,195 s each on 8 vCPUs (AMD EPYC, AMD EPYC 9755, Intel Xeon).", "search for forms and paths on the learned potential PET-MAD, 3 runs (153 to 155 atoms): 40 to 2,642 s each on 16 vCPUs (AMD EPYC 9755, Intel Xeon).", "force constants on the learned potential PET-MAD, from which DFT's optimiser starts, 19 runs (153 to 155 atoms): 38 to 377 s each on 8 vCPUs (AMD EPYC, AMD EPYC 9755, Intel Xeon).", "r²SCAN relaxations of forms, paths and saddles in the DFT code, 24 runs (153 to 155 atoms): 12 to 219 s each on one H100.", "r²SCAN single point, with a search for lower electronic states, in the DFT code, 18 runs (127 to 155 atoms): 33 to 88 s each on one H100.", "PBEsol stresses of the perfect crystal, for its lattice, in the DFT code (1 atoms): 5 s on 16 vCPUs (AMD EPYC).", "PBEsol single point, with a search for lower electronic states, in the DFT code, 11 runs (127 to 155 atoms): 23 to 36 s each on one H100.", "RPBE stresses of the perfect crystal, for its lattice, in the DFT code (1 atoms): 4 s on 16 vCPUs (AMD EPYC).", "RPBE single point, with a search for lower electronic states, in the DFT code, 11 runs (127 to 155 atoms): 17 to 45 s each on one H100.", "r²SCAN single point, with a search for lower electronic states, in the DFT code (154 atoms): 64 s on one H200.", "PBEsol single point, with a search for lower electronic states, in the DFT code, 2 runs (128 to 154 atoms): 26 to 32 s each on one H200.", "RPBE single point, with a search for lower electronic states, in the DFT code, 2 runs (128 to 154 atoms): 15 to 27 s each on one H200.", "r²SCAN relaxations of forms, paths and saddles in the DFT code, 5 runs (127 to 128 atoms): 366 to 999 s each on 8 vCPUs (AMD EPYC, Intel Xeon).", "r²SCAN single point, with a search for lower electronic states, in the DFT code (128 atoms): 265 s on 16 vCPUs (AMD EPYC)."]}